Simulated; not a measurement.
{"material": "amorphous Sb₃₁As₁₂Se₅₂Te₅", "nominal_atomic_percent": {"As": 12.0, "Sb": 31.0, "Se": 52.0, "Te": 5.0}, "how_its_cells_were_made": "A learned potential (a NEP) cooled 6 melts of about 100 atoms (starting temperature 1200 K) at 0.7 to 2.1 K/ps, under 0.3 GPa, and another, PET-MAD, annealed them. VASP, in r²SCAN+rVV10 without spin, then relaxed each glass's atoms and volume at 0 K. The melts were cooled under a load, which was chosen to bring six trial glasses near their measured densities. So fast a quench leaves more disorder than a real glass has, and the composition may really crystallise or unmix.", "cell": "Number 4 of 6. One cell's values scatter about the glass's.", "atoms_in_the_cell": {"As": 12, "Sb": 32, "Se": 53, "Te": 5}, "structure": {"method": "A learned potential's quench, last relaxed in r²SCAN+rVV10 by our DFT code.", "cubic_cell_side_angstrom": 14.652, "positions_angstrom": {"As": [[11.6, 0.77, 9.8], [8.68, 1.4, 11.76], [6.0, 7.67, 13.33], [8.22, 1.52, 3.55], [13.26, 6.42, 1.72], [9.27, 0.02, 9.74], [1.0, 9.09, 0.83], [10.94, 3.59, 1.84], [1.83, 3.89, 1.68], [11.43, 9.42, 2.86], [7.55, 3.31, 10.63], [1.85, 13.12, 4.07]], "Sb": [[11.2, 1.37, 0.38], [4.86, 6.63, 5.85], [2.41, 9.57, 4.49], [7.26, 13.57, 13.91], [3.51, 3.42, 7.72], [6.17, 10.77, 10.92], [14.5, 9.59, 11.81], [11.25, 3.08, 8.3], [6.03, 0.79, 8.35], [8.36, 12.44, 3.63], [3.25, 2.74, 3.79], [12.79, 0.04, 3.71], [0.24, 14.25, 8.55], [2.08, 1.17, 12.22], [14.16, 3.7, 10.71], [4.01, 12.27, 7.36], [8.98, 8.49, 11.39], [11.94, 12.69, 11.56], [4.44, 1.0, 1.03], [8.47, 6.39, 8.24], [9.66, 3.42, 5.06], [13.83, 12.63, 0.48], [14.06, 7.01, 5.38], [3.75, 11.88, 13.84], [10.42, 9.35, 5.38], [7.14, 9.86, 6.66], [2.95, 8.28, 9.91], [5.15, 5.5, 1.28], [1.3, 6.0, 12.99], [12.36, 7.43, 8.64], [9.28, 5.05, 13.42], [7.72, 8.51, 3.03]], "Se": [[10.57, 2.81, 12.07], [14.08, 5.7, 7.64], [8.69, 3.09, 7.52], [2.78, 8.08, 12.57], [7.99, 14.54, 5.3], [12.3, 4.79, 0.22], [13.17, 12.24, 2.97], [12.36, 13.72, 8.23], [9.85, 0.14, 2.29], [7.48, 6.75, 5.69], [6.86, 4.43, 12.64], [0.6, 9.18, 9.29], [6.46, 7.7, 10.94], [9.99, 11.91, 5.56], [2.27, 4.31, 5.59], [5.35, 2.4, 10.29], [5.38, 8.12, 2.01], [13.69, 7.14, 12.36], [4.82, 5.6, 8.22], [13.55, 10.0, 0.08], [1.14, 11.52, 5.74], [0.03, 2.21, 8.58], [9.0, 8.97, 8.72], [2.39, 14.45, 14.43], [5.42, 12.74, 1.03], [3.63, 10.77, 10.41], [0.24, 8.99, 3.13], [1.77, 7.77, 6.21], [6.58, 12.14, 7.89], [8.68, 3.91, 1.19], [6.4, 10.59, 4.07], [6.38, 1.35, 14.06], [2.71, 6.11, 1.9], [11.74, 2.14, 5.93], [8.26, 7.56, 14.16], [4.72, 9.01, 7.08], [2.39, 10.99, 1.33], [11.41, 12.73, 14.15], [5.71, 13.3, 11.84], [10.73, 6.14, 7.02], [13.62, 1.03, 1.44], [9.4, 12.58, 10.94], [11.26, 6.99, 2.95], [1.85, 4.86, 10.69], [5.37, 2.28, 6.33], [9.44, 10.2, 1.73], [10.05, 6.25, 10.86], [6.01, 10.13, 13.56], [3.57, 3.27, 14.58], [5.52, 4.03, 3.4], [3.72, 14.38, 8.89], [12.06, 10.11, 11.07], [14.53, 2.38, 12.91]], "Te": [[0.66, 0.58, 5.07], [0.71, 13.48, 11.33], [12.74, 9.7, 6.89], [4.35, 13.52, 4.81], [14.17, 4.76, 3.55]]}}, "density": {"method": "The volume that VASP's r²SCAN+rVV10 gave after the learned potential's quench.", "known_error": "It was about 4% under the measured density in 32 chalcogenide glasses and films.", "g_per_cm3": 5.08}, "thermal_conductivity": {"method": "Calculated by the harmonic theory of Allen and Feldman, in r²SCAN+rVV10 without spin, by our plane-wave PAW DFT code. That relaxed the cell's atoms again at its volume, to 0.003 eV/Å, and found its force constants by perturbation theory, at 300 eV and Γ. They were interpolated to 4×4×4 wavevectors, with the long-ranged forces of the Born charges. A mode's diffusivity sums its couplings to the others by the heat flux, and we gave that sum's delta function a Gaussian's standard deviation of 0.33 meV, which is four spacings of the lower half of the modes. The modes have Bose–Einstein statistics, and the structure is frozen at every temperature. Anharmonicity, the long free paths of sound waves, any electrons' heat and a film's interfaces are left out.", "known_error": "It usually reads low, and it failed its check on changes. For about 35 chalcogenide glasses and films at room temperature, it gave a median of about 0.75 of the measured value, and 0.6 to 1.15 for eight in ten. Most bulk selenides read about 0.7, as did Ge₂Sb₂Te₅, the best-measured film, while one laboratory's films and two Te-rich glasses mostly read high. It followed the changes among bulk Ge–Ga–Se glasses, but among like tellurides it did worse than assuming none. Other temperatures are unchecked, and many such glasses soften or crystallise below 600 K.", "cautions": ["Some of these results are doubtful; see the notes after them."], "at_300_k_w_per_m_k": 0.166, "along_x_y_and_z_at_300_k_w_per_m_k": [0.148, 0.189, 0.162], "by_temperature_w_per_m_k": {"100 K": 0.15, "150 K": 0.16, "200 K": 0.163, "250 K": 0.165, "300 K": 0.166, "400 K": 0.167, "500 K": 0.168, "600 K": 0.168}, "notes_on_the_results": {"cautions": ["In this cell, some interpolated modes away from Γ are imaginary, and are left out."]}}, "dielectric_response": {"method": "Perturbation theory in r²SCAN+rVV10 by our DFT code, on one shifted k-point, with the ions' part from the harmonic modes at Γ. One soft mode can dominate that part in a cell.", "known_error": "These weren't checked against measurements, and defect levels in a quenched cell's gap can inflate them. In 99 chalcogenide cells the electronic constant was a median 6% above that of a method in VASP, and the static one 9%. In this cell, the program warned that the k-points may be too few for this response.", "electronic_dielectric_constant": 10.6, "static_dielectric_constant": 23.9, "mean_born_charges_e": {"As": 1.22, "Sb": 3.08, "Se": -1.98, "Te": -1.64}}, "notes_on_the_results": {"remarks": ["1 of the 6 melts showed Bragg peaks at first, and ended amorphous only when cooled again, faster."]}, "run_times": ["r²SCAN+rVV10 relaxation, perturbation theory with a field and Allen–Feldman sums in our DFT code (102 atoms): 1,201 s on 16 vCPUs (AMD EPYC)."]}